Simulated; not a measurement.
{"formula": "HoRh2", "space_group": "Fd-3m", "property": "relaxed structure and ground state", "method": {"name": "B3LYP", "program": "our DFT code", "in_general": "The crystal is relaxed with density functional theory in our DFT code, a plane-wave PAW code, using B3LYP, a hybrid functional that was fitted to molecules, with a fifth of exact exchange, with spin. DFT starts from a learned potential's guess (PET-MAD or PET-OMat) where that lies near the starting structure, and from the starting structure too where the guess goes far. A few collinear magnetic orders are tried wherever a moment survives, and the relaxation keeps the starting symmetry unless such an order lowers it. All this is at 0 K, for perfectly ordered crystals, without zero-point energy, spin–orbit coupling, a Hubbard U or long-range dispersion forces. Here r²SCAN relaxes each crystal first and searches its magnetic orders. B3LYP then relaxes it again on a coarser k-mesh, and its energy is corrected to the usual mesh by the change that r²SCAN shows between the two. In HSE06, where we tested it, that leaves an error of about 2 meV per atom in an insulator, and up to 20 in a metal. Where both functionals give a crystal no moments and a gap of over 0.15 eV, and r²SCAN shows that the coarser mesh displaces its structure, that is corrected in the same way.", "caveats": ["Holding 4f in the core can leave false steps in formation energy against La and Lu, which keep it in the valence. We haven't measured them in B3LYP. A frozen 4f shell overstates the lanthanides' contraction. In our r²SCAN tests against measured cells, insulators' volumes were typically 2% too large with Pr or Nd and 1 to 2% too small with Dy to Tm, against 0.5% too large with Y, La or Lu.", "Our PAW files hold the 4f electrons of Ho in the core, as those of a trivalent ion, so its 4f moments and levels are left out unless a method treats that shell by name."]}, "notes": ["Ho is calculated as trivalent, with its 4f electrons held in the core, so their moment and levels are left out. Its PAW file is pslibrary's, regenerated by Quantum ESPRESSO 7.5's atomic code with an added f projector that was set by agreement with VASP.", "Holding 4f in the core can leave false steps in formation energy against La and Lu, which keep it in the valence. We haven't measured them in B3LYP. A frozen 4f shell overstates the lanthanides' contraction. In our r²SCAN tests against measured cells, insulators' volumes were typically 2% too large with Pr or Nd and 1 to 2% too small with Dy to Tm, against 0.5% too large with Y, La or Lu.", "B3LYP began from r²SCAN's result, and ran on a coarser k-mesh. Its energy is corrected to the usual mesh by the change that r²SCAN shows between the two, which in a metal leaves it uncertain by 5 to 20 meV per atom."], "structure": {"origin_choice": 2, "cell": {"a": 7.547}, "sites": [["Ho", "8a", 0.125, 0.125, 0.125], ["Rh", "16d", 0.5, 0.5, 0.5]], "relaxed_in": "B3LYP", "starting_structure": "a measured one from the Crystallography Open Database", "before_relaxation": {"space_group": "Fd-3m", "origin_choice": 2, "cell": {"a": 7.425}, "sites": [["Ho", "8a", 0.125, 0.125, 0.125], ["Rh", "16d", 0.5, 0.5, 0.5]]}}, "values": {"volume_Å3_per_atom": 17.91, "density_g_per_cm3": 11.46, "formation_energy_eV_per_atom": -0.952, "band_gap_eV": 0.0, "magnetic_order_without_4f_moments": "none"}, "measured": ["Measured at an unlisted temperature: a = 7.425 Å (Loebich and Raub, Journal of the Less-Common Metals 46, 1, 1976; COD 1522391). The relaxed volume is 5.0% larger."], "notes_on_the_results": {"notes": ["Relaxed HoRh₂: space group Fd-3m, 6 atoms in the primitive cell, 17.91 Å³ per atom, 11.46 g/cm³", "Neighbours: Ho has 12 Rh at 3.13 Å and 4 Ho at 3.27 Å. Rh has 6 Rh at 2.67 Å and 6 Ho at 3.13 Å [icosahedron].", "Formation energy: −0.952 eV per atom, from hcp Ho (space group P6_3/mmc, with weak antiferromagnetic 5d moments in B3LYP) and fcc Rh (space group Fm-3m).", "Magnetism: no moments. Ho's 4f moment is left out, since its 4f electrons are held in the core. No lower state with moments came from a search in r²SCAN, or from a start with high spins in B3LYP.", "r²SCAN had relaxed the crystal to 17.30 Å³ per atom.", "Band gap (B3LYP): none, so it is a metal."]}, "run_times": {"this_calculation": ["Our DFT code, r²SCAN single point, 7 runs (6 atoms): from 3 s (7×7×7 k-mesh, light settings) to 9 s (9×9×9 k-mesh) on 4 vCPUs, summing to 38 s.", "Our DFT code, r²SCAN relaxation (6 atoms, 7×7×7 k-mesh, 4 steps): 8 s on 4 vCPUs (AMD EPYC).", "Our DFT code, B3LYP single point, 3 runs (6 atoms, 5×5×5 k-mesh): from 16 s to 34 s (spin-polarised) on 16 vCPUs (AMD EPYC), summing to 84 s.", "Our DFT code, B3LYP relaxation (6 atoms, 5×5×5 k-mesh, 5 steps): 63 s on 16 vCPUs (AMD EPYC).", "Together these used 42 vCPU-minutes."]}}